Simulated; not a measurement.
{"formula": "SrCu2O2", "space_group": "I4_1/amd", "property": "band gap", "method": {"name": "HSE06, without phonons or spin–orbit coupling, but for the values that name the coupling", "program": "dft", "known_error": "In our tests on 80 compounds of Cu or Ag, HSE06 missed the measured gap by 0.35 eV on average, and was usually too narrow."}, "notes": ["The remaining notes are on the crystal's structure and ground state.", "r²SCAN binds monovalent Cu in oxides too weakly against divalent Cu and the metal, by about 0.1 eV for each Cu atom in our test against measurement. So it makes Cu₂O unstable against CuO and Cu, though the real one is stable."], "structure": {"origin_choice": 2, "cell": {"a": 5.458, "c": 9.796}, "sites": [["Sr", "4a", 0, 0.75, 0.125], ["Cu", "8d", 0, 0, 0.5], ["O", "8e", 0, 0.25, 0.1251]], "relaxed_in": "r²SCAN", "starting_structure": "a calculated one from the Materials Project"}, "values": {"band_gap_eV": 3.19, "gap_type": "direct", "valence_top_at": "Γ", "conduction_bottom_at": "Γ", "least_direct_gap_eV": 3.19, "band_gap_with_spin_orbit_eV": 3.15}, "measured": ["The measured optical gap is 3.34 eV, at an unstated temperature, by spectroscopic ellipsometry, on a polycrystal, taken here to be of the form with space group I4_1/amd (Modreanu et al., Thin Solid Films, 2007).", "A measured optical gap includes the effect of vibrations, which usually narrow it, by as much as 1 eV in the widest gaps. The exciton's binding lowers it too, and only some calculations include that. It can lie above a calculated one where the gap is indirect or forbidden, or where it is read from a Tauc plot, which depends on the kind of transition that is assumed.", "Measured: band gap 3.2 eV (p-type).", "Measured: band gap 3.3 eV (tetragonal, direct).", "Measured: band gap 3.3 eV.", "Measured: optical gap 3.3 eV (tetragonal, direct, approximate)."], "ground_state": {"method": "r²SCAN", "program": "dft", "energy_above_hull_meV_per_atom": 29, "band_gap_eV": 2.12, "magnetic_order": "none"}, "notes_on_the_results": {"notes": ["The gap with spin–orbit coupling is HSE06's, less the 0.04 eV that the coupling takes from the gap in r²SCAN on this structure."]}, "run_times": {"this_property": ["HSE06 single point (10 atoms, 75 k-points): 16 s on 16 vCPUs (Intel Xeon).", "r²SCAN+SOC single point with band energies (10 atoms, 75 k-points, with a search for the band edges): 68 s on 16 vCPUs (AMD EPYC).", "Together these used 22 vCPU-minutes.", "Of these, the runs added for a study of the band edges with spin–orbit coupling used 18 vCPU-minutes."]}}